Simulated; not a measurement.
{"formula": "LiAgUCl6", "space_group": "P-31c", "property": "refractive index and optical absorption", "method": {"name": "r²SCAN+U by independent particles, moved to HSE06's gap, without excitons, local fields, phonons or spin–orbit coupling", "program": "dft", "known_error": "We have no test on magnets, and in our tests on 54 other crystals with direct gaps over 1.2 eV, it missed the refractive index measured below the gap by 3% on average."}, "notes": ["In a magnet one shift for all transitions is crude, and those within an ion's own shell, which colour many such crystals, are missing. With uranium, spin–orbit coupling could lower the edge by anything from almost nothing to about 1.2 eV, and no value from this spectrum is corrected for that. If p, d or f levels of uranium form a band edge, spin–orbit coupling mixes them, which can brighten a weak or forbidden transition, though not one that parity forbids. r²SCAN+U misplaces the f levels of uranium, so the transitions from or to them are unreliable.", "Spin–orbit coupling, which is left out, splits a partly filled f shell, and may change the gap and this spectrum markedly.", "The onsets share the error of HSE06's gap. We have no test on such magnets, and in our tests on four magnetic dioxides of actinides HSE06 missed the measured gap by 0.3 eV on average.", "The remaining notes are on the crystal's structure and ground state.", "The ground state's moments on uranium are the spins alone, without the orbital moments that spin–orbit coupling brings. The real moments on uranium, and their order, may be quite different, or they may vanish.", "In our tests on UO₂, CeO₂ and CeF₃, the gap in r²SCAN+U was about 1 to 3 eV too narrow (against the measured gaps in Chen and Kaltsoyannis, J. Phys. Chem. C 126, 11426, 2022; Lukens et al., Chemical Science, 2023; and Itoh et al., Journal of Luminescence, 2009).", "With spin–orbit coupling a gap in r²SCAN+U is usually too narrow, so it needn't be nearer the real one than the gap without.", "r²SCAN+U can choose the wrong magnetic order, or give one to a crystal that really has none."], "caution": "The crystal's structure or ground state is in some doubt; see the notes after the results.", "values": {"refractive_index_at_long_wavelengths": 1.84, "electronic_permittivity": 3.39, "refractive_index_at_589_nm": 1.88, "refractive_index_at_589_nm_by_polarisation": {"across c": 1.89, "along c": 1.87}, "birefringence_at_long_wavelengths": 0.018, "birefringence_at_589_nm": 0.019, "abbe_number": 25, "onset_of_direct_absorption_at_1_per_μm_eV": 3.13, "onset_above_band_gap_eV": 0.06, "onset_of_direct_absorption_at_10_per_μm_eV": 3.88, "direct_absorption_at_589_nm_per_μm": 0, "efficiency_of_an_ideal_solar_cell_0.5_μm_thick_by_direct_absorption_percent": 2.0}, "structure": {"cell": {"a": 6.586, "c": 12.172}, "sites": [["Li", "2c", "1/3", "2/3", 0.25], ["Ag", "2b", 0, 0, 0], ["U", "2d", "2/3", "1/3", 0.25], ["Cl", "12i", 0.0059, 0.35, 0.1279]], "relaxed_in": "r²SCAN+U (U = 1 eV on uranium)", "starting_structure": "a calculated one from the Alexandria database"}, "ground_state": {"method": "r²SCAN+U", "program": "dft", "energy_above_hull_meV_per_atom": 4, "magnetic_order": "ferromagnetic", "kind_of_order_is_decided_in_this_method": false}, "notes_on_the_results": {"notes": ["Every transition is moved up by 1.40 eV, which makes the least direct gap 3.09 eV, as in HSE06. The band gap in HSE06 is 3.07 eV, and without phonons nothing is absorbed between the two.", "The transition across r²SCAN+U's least direct gap, at M, is weak: its Kane energy 2|p|²/m is 0.02 eV, as a mean over polarisations (0.03 across c and 0.01 along c). That is summed over the 3 transitions within about 0.03 eV of the lowest. No transition at that point up to 3.0 eV higher has a mean Kane energy of 1 eV.", "The polarisations' onsets lie close together: their spread, from where one reaches 1 per μm to where all do, is 0.04 eV.", "Up to 10 eV, the mean ε₂, smoothed by 0.1 eV, has peaks of 0.82 at 4.0 eV, 2.2 at 5.9 eV and 3.6 at 8.4 eV.", "Sunlight (AM1.5G) offers 1.5 mA/cm² above the band gap of 3.07 eV, of which a film 500 nm thick on a mirror, with no reflection at its front, absorbs 0.8. With only the radiative loss of a perfect absorber with that gap, a film's efficiency would be 2.0%.", "The remaining notes are on the crystal's structure and ground state.", "The magnetic order is undecided, since the lowest states are too close to rank with confidence.", "The gap depends on the order: in r²SCAN+U and on the same k-points, another state, with opposed spins and no net moment, has a gap that is 0.08 eV wider."]}, "run_times": {"this_property": ["HSE06 single point with band energies (18 atoms, 32 k-points, bands at 1 k-point, spin-polarised): 3.6 min on 16 vCPUs (Intel Xeon).", "HSE06 single point with band energies (18 atoms, 32 k-points, bands at 1 k-point, spin-polarised): 2.3 min on 32 vCPUs (Intel Xeon).", "PBEsol+U single point, 2 runs (18 atoms, 12 k-points, spin-polarised): 17 to 22 s each on 4 vCPUs (Intel Xeon).", "PBEsol+U search for the lowest filling of the orbitals (18 atoms, 12 k-points, spin-polarised, light settings): 61 s on 4 vCPUs (Intel Xeon).", "r²SCAN+U single point with independent-particle optics, 2 runs (18 atoms, 108 k-points, spin-polarised): 53 s (1 k-point for the optics, 56 empty bands) and 9.2 min (107 empty bands, k·p interpolation between the k-points) on 16 vCPUs (Intel Xeon).", "Together these used 5.0 vCPU-hours."]}}